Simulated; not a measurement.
{"subject": "CdTe with Na on 3.12% of the Cd sites (4.5×10²⁰ cm⁻³)", "series": ["Dopants on 3.12% of the Cd sites of CdTe (4.5×10²⁰ cm⁻³)", "Na on Cd in CdTe"], "host": {"name": "CdTe", "space_group": "F-43m", "conventional_vectors_ang": {"a": [6.517, 0.0, 0.0], "b": [0.0, 6.517, 0.0], "c": [0.0, 0.0, 6.517]}, "about": "Its lattice was relaxed beforehand in our DFT code, with r²SCAN+rVV10.", "conduction_edge_at": "Γ", "valence_edge_at": "Γ"}, "cell": {"about": "One neutral dopant in a periodic cell with the undoped lattice, so the dopants form an ordered array, all of them substitutional, with no pairs, clusters or compensating defects. It doesn't show whether so much can be dissolved, or how much of it would be active in a real sample. In particular, one neutral dopant can't form a negative DX centre by taking another's electron.", "formula": "Cd31Te32Na", "nearest_dopants_apart_ang": 13.0, "vectors_ang": [[13.034, 0.0, 0.0], [0.0, 13.034, 0.0], [0.0, 0.0, 13.034]]}, "structure": {"method": "r²SCAN in VASP 6.6.1 (our patched build), on a k-mesh of 3×3×3, through Γ, with our own optimiser. PBEsol first relaxed 6 starts with no symmetry in a cell of 64 atoms: the dopant on its site, with its neighbours moved out or in, with a bond broken in either of two ways, and shaken. r²SCAN then relaxed the lowest few there, each with the symmetry that it nearly had, and the best once more with no symmetry and a bond stretched. A form with less symmetry is taken only if it's lower by about 0.03 eV. In r²SCAN, a dopant whose valence differs from the replaced atom's began with a moment, and unless one is given lost it, or was lower without it. A hybrid's own relaxation, which wasn't run, might trap a carrier that this leaves free.", "site": "Cd site, beside 4 Te", "point_group": "-43m", "keeps_the_site's_symmetry": true, "dopant's_move_ang": 0.0, "bonds_ang": ["Te 2.927", "Te 2.927", "Te 2.927", "Te 2.927"], "the_replaced_atom's_bonds_ang": ["Te 2.822", "Te 2.822", "Te 2.822", "Te 2.822"], "atoms_near_the_dopant_ang": ["Na 0.000 0.000 0.000", "Te 1.690 1.690 1.690", "Te 1.690 -1.690 -1.690", "Te -1.690 1.690 -1.690", "Te -1.690 -1.690 1.690"]}, "lattice_strain": {"method": "r²SCAN in VASP 6.6.1 (our patched build): the doped cell's stress, less the undoped cell's and corrected for the plane waves' cutoff and the forces left on its atoms, over the host's stiffness. This is the strain that would free the cell, to first order, averaged over the dopant's orientations. It includes the free carriers' own effect. The bands below are at the undoped lattice, and the gap's further change is the undoped host's under this strain, in r²SCAN.", "known_error": "Against measured lattices, for 17 dopants in Si, Ge, diamond, GaAs, GaSb and two oxides, the median error in the strain over the dopants' density was 0.25 Å³, or 9%, with every sign right, which passed our check. In those oxides, Nb's in SrTiO₃ was 1% too large, and Sn's in In₂O₃ 37% too small. It has no layered host.", "mean_linear_strain_percent": 0.089, "linear_strain_over_the_dopants'_density_ang3": 1.97, "gap's_further_change_eV": -0.009}, "bands": {"method": "Each method is a self-consistent run in VASP 6.6.1 (our patched build) on the structure above, with a Gaussian smearing of 0.08 eV and no spin–orbit coupling. Our own script unfolds its orbitals by projecting them on the host's Bloch states. A doped cell's band edge is where most of the weight of the host's edge state has gone, so the dopant's own states may lie in the gap beyond it. Where the dopant splits degenerate states, an edge or valley is the mean of those that fold onto one k-point of the cell. Changes are from the same cell with no dopant, and an edge's own shift is against the mean potential at the cores of the host's atoms beyond the dopant's neighbours. A share on an atom is that of the weight within all the atoms' spheres. Carriers count as free where over half of their orbital (or 35%, if that gives a whole number of them) lies on the host's few states nearest the edge, or nearly all on its nearest dozen, and the edge itself holds some. Two filled orbitals that share one such state evenly count as one. The plane waves reach 330 eV, with the PAW files Cd_GW, Na_pv and Te_GW. The undoped host's Fermi surface for that many carriers comes from fine k-meshes of its primitive cell, in the same method, at 0 K, and gives the rigid bands' values. The unfolded band's shift and slope at 4 pairs of k-points then give the values with the dopant, and those with the same carriers in a uniform background in its place. Those points lie away from the array's Bragg planes, on HSE06's surface for the nearest of 0.5, 1, 2 or 3 carriers in the cell. An ordered array also slows an orbital just by mixing in the host's states that it folds nearby, as a random alloy wouldn't. So the slope is divided by that which the same mixture of up to 14 of the nearest would have in the rigid bands. The Fermi level and the edges keep the array's repulsion between those states, except among nearly level ones, whose mean is taken. The optical mass is ne²/ε₀ωp², with ωp unscreened, so a measured plasma edge lies lower by about √ε∞. It has no enhancement by phonons. None of these functionals has the carriers' dynamical screening, which narrows a real doped crystal's gap, and only the hybrid has part of their exchange. The absorption edge is the lowest vertical transition that the carriers don't block, whether or not it's allowed, with no excitons or band tails. The band that holds no carriers is taken to shift as its edge does. The array folds host states near the valence edge onto each other, and the dopant's self-consistent potential mixes them. The scattering potential is the root-mean-square matrix element between those that first become nearly level, about 0.18 eV from the edge and 0.48 Å⁻¹ apart, times the cell's volume. Where a second band is nearly level at the same wavevector, the mean includes the element with it too, which may be zero by symmetry. In the Born approximation the rate of scattering between them goes as its square. It isn't a mobility, and says nothing of scattering between other states. It's left out where the dopant mixes them strongly with further levels.", "known_error": "The masses missed our check against measured plasma energies: for 10 pairs of host and dopant, HSE06's median error was 32%, and the meta-GGAs' 19 to 34%. In HSE06, Mo in In₂O₃ got no mass, and counts as a miss. P in Ge was within 1%, Sn in In₂O₃ about 10% too light, C in GaAs 45% too heavy, and Nb in SrTiO₃ 65% too light. Two labs' masses for Al in ZnO themselves differ by a factor of 1.8. The rise of the absorption edge, or of the Fermi level over the valence edge, missed our check: for 10 donors in oxides and GaN, HSE06's was always above the measured one, by a median of 0.24 eV, or 82%, and the meta-GGAs' by 0.23 to 0.29 eV. It had the right order in 39 of the 41 pairs of one lab's samples that differ by over 0.05 eV. The gap's narrowing by carriers missed our check: for Si in β-Ga₂O₃ and Zn in GaAs, HSE06 gave only about 12% of that inferred from measurements, and the meta-GGAs about 5%. In our tests on F in ZnO and Al in Si, a cutoff of 620 eV with finer grids moved the meta-GGAs' change of gap, Fermi level and mass by at most 1%. For Al in 54 atoms of Si, a finer k-mesh moved HSE06's by 3%, 1% and under 1%. The array's shape matters. For 147 dopants in two shapes of cell, scaled to one concentration, r²SCAN's change of gap differed by a median of 0.012 eV (28% of it), and for one in ten by over 0.04 eV, or more than its own size. Between two shapes of cell, for 120 donors and acceptors in r²SCAN, the dopant's effect on the Fermi level differed by a median of 0.006 eV (2% of its depth), and for one in ten by over 0.04 eV (9%). Its effect on the mass differed by under 4% of the mass for nine in ten. ", "HSE06, a screened hybrid": {"k_mesh": "2×2×2, shifted off Γ", "spin": "It was run without spin.", "outcome": "Each dopant gives 1 free hole to the host's valence band, or 4.5×10²⁰ cm⁻³.", "undoped_gap_eV": 1.543, "gap_change_eV": 0.039, "conduction_edge": {"shift_eV": 0.095, "weight_kept_percent": 96, "on_the_dopant_percent": 0.2}, "valence_edge": {"shift_eV": 0.056, "weight_kept_percent": 98, "on_the_dopant_percent": 0.1}, "free_holes": {"with_the_dopant": {"fermi_level_below_the_valence_edge_eV": 0.125, "fermi_level_below_the_conduction_edge_eV": 1.707, "absorption_edge's_rise_eV": 0.273, "optical_mass_in_electron_masses": 0.611, "unscreened_plasma_energy_eV": 1.01}, "undoped_in_a_uniform_background": {"gap_change_eV": 0.0, "fermi_level_below_the_valence_edge_eV": 0.133, "absorption_edge's_rise_eV": 0.243, "optical_mass_in_electron_masses": 0.582, "unscreened_plasma_energy_eV": 1.03}, "undoped_with_rigid_bands": {"fermi_level_below_the_valence_edge_eV": 0.131, "absorption_edge's_rise_eV": 0.241, "optical_mass_in_electron_masses": 0.584, "unscreened_plasma_energy_eV": 1.03, "states_at_the_fermi_level_per_eV_cm3": 5.2e+21}}, "band_at_the_fermi_surface": {"slope_over_the_undoped_band's": 0.96, "at_each_pair_of_k_points": [0.97, 0.95, 0.95, 0.95], "with_only_the_seven_nearest_put_down_to_the_array": 0.94, "with_the_array's_own_slowing": 0.92, "weight_kept_percent": 94, "on_the_dopant_percent": 0.1, "on_the_replaced_atom_when_undoped_percent": 0.5}, "scattering_potential_for_holes_eV_ang3": 42.0}, "r²SCAN, a meta-GGA": {"k_mesh": "6×6×6, shifted off Γ", "spin": "It was run without spin.", "outcome": "Each dopant gives 1 free hole to the host's valence band, or 4.5×10²⁰ cm⁻³.", "undoped_gap_eV": 1.208, "gap_change_eV": 0.052, "conduction_edge": {"shift_eV": 0.094, "weight_kept_percent": 96, "on_the_dopant_percent": 0.1}, "valence_edge": {"shift_eV": 0.042, "weight_kept_percent": 97, "on_the_dopant_percent": 0.1}, "free_holes": {"with_the_dopant": {"fermi_level_below_the_valence_edge_eV": 0.117, "fermi_level_below_the_conduction_edge_eV": 1.377, "absorption_edge's_rise_eV": 0.276, "optical_mass_in_electron_masses": 0.641, "unscreened_plasma_energy_eV": 0.985}, "undoped_in_a_uniform_background": {"gap_change_eV": 0.014, "fermi_level_below_the_valence_edge_eV": 0.126, "absorption_edge's_rise_eV": 0.247, "optical_mass_in_electron_masses": 0.607, "unscreened_plasma_energy_eV": 1.01}, "undoped_with_rigid_bands": {"fermi_level_below_the_valence_edge_eV": 0.126, "absorption_edge's_rise_eV": 0.234, "optical_mass_in_electron_masses": 0.604, "unscreened_plasma_energy_eV": 1.02, "states_at_the_fermi_level_per_eV_cm3": 5.4e+21}, "rigid_bands'_change_with_spin_orbit_coupling": {"fermi_level's_depth_eV": 0.107, "optical_mass_percent": 9}}, "band_at_the_fermi_surface": {"slope_over_the_undoped_band's": 0.94, "at_each_pair_of_k_points": [0.96, 0.94, 0.94, 0.94], "with_only_the_seven_nearest_put_down_to_the_array": 0.93, "with_the_array's_own_slowing": 0.91, "weight_kept_percent": 93, "on_the_dopant_percent": 0.1, "on_the_replaced_atom_when_undoped_percent": 0.5}, "scattering_potential_for_holes_eV_ang3": 43.0}, "TASK, a meta-GGA made for band gaps": {"k_mesh": "6×6×6, shifted off Γ", "spin": "It was run without spin.", "outcome": "Each dopant gives 1 free hole to the host's valence band, or 4.5×10²⁰ cm⁻³.", "undoped_gap_eV": 1.981, "gap_change_eV": 0.056, "conduction_edge": {"shift_eV": 0.099, "weight_kept_percent": 95, "on_the_dopant_percent": 0.0}, "valence_edge": {"shift_eV": 0.043, "weight_kept_percent": 98, "on_the_dopant_percent": 0.0}, "free_holes": {"with_the_dopant": {"fermi_level_below_the_valence_edge_eV": 0.117, "fermi_level_below_the_conduction_edge_eV": 2.155, "absorption_edge's_rise_eV": 0.272, "optical_mass_in_electron_masses": 0.652, "unscreened_plasma_energy_eV": 0.977}, "undoped_in_a_uniform_background": {"gap_change_eV": 0.016, "fermi_level_below_the_valence_edge_eV": 0.127, "absorption_edge's_rise_eV": 0.242, "optical_mass_in_electron_masses": 0.613, "unscreened_plasma_energy_eV": 1.01}, "undoped_with_rigid_bands": {"fermi_level_below_the_valence_edge_eV": 0.127, "absorption_edge's_rise_eV": 0.226, "optical_mass_in_electron_masses": 0.61, "unscreened_plasma_energy_eV": 1.01, "states_at_the_fermi_level_per_eV_cm3": 5.4e+21}}, "band_at_the_fermi_surface": {"slope_over_the_undoped_band's": 0.94, "at_each_pair_of_k_points": [0.95, 0.93, 0.93, 0.93], "with_only_the_seven_nearest_put_down_to_the_array": 0.92, "with_the_array's_own_slowing": 0.9, "weight_kept_percent": 94, "on_the_dopant_percent": 0.1, "on_the_replaced_atom_when_undoped_percent": 0.5}, "scattering_potential_for_holes_eV_ang3": 42.0}, "LAK, a meta-GGA made for gaps and bonding": {"k_mesh": "6×6×6, shifted off Γ", "spin": "It was run without spin.", "outcome": "Each dopant gives 1 free hole to the host's valence band, or 4.5×10²⁰ cm⁻³.", "undoped_gap_eV": 1.41, "gap_change_eV": 0.045, "conduction_edge": {"shift_eV": 0.089, "weight_kept_percent": 96, "on_the_dopant_percent": 0.2}, "valence_edge": {"shift_eV": 0.044, "weight_kept_percent": 98, "on_the_dopant_percent": 0.1}, "free_holes": {"with_the_dopant": {"fermi_level_below_the_valence_edge_eV": 0.117, "fermi_level_below_the_conduction_edge_eV": 1.572, "absorption_edge's_rise_eV": 0.268, "optical_mass_in_electron_masses": 0.644, "unscreened_plasma_energy_eV": 0.983}, "undoped_in_a_uniform_background": {"gap_change_eV": 0.007, "fermi_level_below_the_valence_edge_eV": 0.125, "absorption_edge's_rise_eV": 0.238, "optical_mass_in_electron_masses": 0.612, "unscreened_plasma_energy_eV": 1.01}, "undoped_with_rigid_bands": {"fermi_level_below_the_valence_edge_eV": 0.126, "absorption_edge's_rise_eV": 0.231, "optical_mass_in_electron_masses": 0.61, "unscreened_plasma_energy_eV": 1.01, "states_at_the_fermi_level_per_eV_cm3": 5.5e+21}}, "band_at_the_fermi_surface": {"slope_over_the_undoped_band's": 0.95, "at_each_pair_of_k_points": [0.96, 0.94, 0.94, 0.94], "with_only_the_seven_nearest_put_down_to_the_array": 0.93, "with_the_array's_own_slowing": 0.92, "weight_kept_percent": 94, "on_the_dopant_percent": 0.1, "on_the_replaced_atom_when_undoped_percent": 0.5}, "scattering_potential_for_holes_eV_ang3": 39.0}, "agreement": "The methods agree on the number of free carriers. At the undoped lattice the gap widens in HSE06, r²SCAN, TASK and LAK. Against the rigid bands', the optical mass changes by no more than 8% in HSE06, r²SCAN, TASK and LAK."}, "run_times": ["PBEsol relaxation of a doped cell in VASP, 6 runs (64 atoms): 459 to 1,187 s each on 8 vCPUs (Intel Xeon).", "r²SCAN relaxation of a doped cell in VASP, 2 runs (64 atoms): 773 to 3,719 s each on 32 vCPUs (AMD EPYC).", "r²SCAN bands of the doped cell in VASP (64 atoms): 1,327 s on 32 vCPUs (AMD EPYC).", "r²SCAN stress of the doped cell in VASP (64 atoms): 686 s on 32 vCPUs (AMD EPYC).", "r²SCAN stress of the undoped cell in VASP (64 atoms): 1,179 s on 32 vCPUs (AMD EPYC).", "r²SCAN bands of the undoped cell in VASP (64 atoms): 1,021 s on 32 vCPUs (AMD EPYC).", "r²SCAN bands of the undoped cell with carriers in a uniform background in VASP (64 atoms): 1,431 s on 32 vCPUs (Intel Xeon).", "TASK bands of the doped cell in VASP (64 atoms): 1,288 s on 32 vCPUs (AMD EPYC).", "TASK bands of the undoped cell in VASP (64 atoms): 890 s on 32 vCPUs (AMD EPYC).", "TASK bands of the undoped cell with carriers in a uniform background in VASP (64 atoms): 1,110 s on 32 vCPUs (AMD EPYC).", "LAK bands of the doped cell in VASP (64 atoms): 1,065 s on 32 vCPUs (AMD EPYC).", "LAK bands of the undoped cell in VASP (64 atoms): 1,270 s on 32 vCPUs (AMD EPYC).", "LAK bands of the undoped cell with carriers in a uniform background in VASP (64 atoms): 997 s on 32 vCPUs (Intel Xeon).", "HSE06 bands of the doped cell in VASP (64 atoms): 8,773 s on 32 vCPUs (AMD EPYC).", "HSE06 bands of the undoped cell in VASP (64 atoms): 6,530 s on 32 vCPUs (Intel Xeon).", "HSE06 bands of the undoped cell with carriers in a uniform background in VASP (64 atoms): 6,191 s on 32 vCPUs (Intel Xeon)."]}